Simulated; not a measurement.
{"formula": "Bi2(SO4)3", "space_group": "C2/c", "property": "surface energy and band edges", "of": {"face": "(1 0 0)", "termination": "O, with O at 1.25 Å beneath it as cut"}, "method": {"name": "r²SCAN on a slab, with HSE06 for the band edges that are marked so", "program": "dft", "known_error": "In our tests on ten faces, ionisation energies were on average 0.4 eV off in HSE06 and 0.8 in r²SCAN, and up to 1.1 and 1.7 too low (MgO), and seven faces' affinities 0.3 and 0.4 eV off on average, and up to 0.9 and 1.2; the surface energy is untested."}, "notes": ["The band edges are the crystal's own, and leave out the face's states in the gap.", "The cut isn't flat, but goes round some atoms.", "The slab is bare and stoichiometric. A learned potential (PET-OMat) chose its cut and starting positions, from which r²SCAN relaxed it, with its middle held. A reconstruction may have been missed.", "The remaining notes are on the crystal's structure and ground state.", "With spin–orbit coupling a gap in r²SCAN is usually too narrow, so it needn't be nearer the real one than the gap without."], "caution": "Some of these results are doubtful; see the notes after them.", "structure": {"cell": {"a": 17.426, "b": 6.807, "c": 8.354, "beta": 101.53}, "sites": [["Bi", "8f", 0.1498, 0.1051, 0.0527], ["S", "4e", 0, 0.9295, 0.25], ["S", "8f", 0.189, 0.4088, 0.6937], ["O", "8f", 0.0214, 0.1906, 0.8993], ["O", "8f", 0.0693, 0.0559, 0.2439], ["O", "8f", 0.1425, 0.409, 0.166], ["O", "8f", 0.1517, 0.2544, 0.5847], ["O", "8f", 0.1982, 0.3522, 0.8698], ["O", "8f", 0.2285, 0.056, 0.3261]], "relaxed_in": "r²SCAN", "starting_structure": "a calculated one from the Materials Project", "slab": {"atoms": 102, "thickness_A": 25.6, "surface_cell": {"a": 6.81, "b": 8.35, "gamma": 90.0}}}, "values": {"surface_energy_J_per_m2": 0.42, "ionisation_energy_eV": 8.27, "electron_affinity_eV": 3.24, "ionisation_energy_hse06_eV": 9.04, "electron_affinity_hse06_eV": 3.02, "gap_at_face_eV": 4.79, "filled_surface_states_above_valence_top_eV": 0.24, "tensile_surface_stress_averaged_over_directions_N_per_m": 0.5, "outer_atoms_move_out_from_slab_middle_A": {"O": -0.61}}, "ground_state": {"method": "r²SCAN", "program": "dft", "energy_above_hull_meV_per_atom": 0, "magnetic_order": "none"}, "notes_on_the_results": {"notes": ["Relaxing moves O atoms by up to 1.1 Å, so the values are of a face that has rearranged, and may no longer end as it was cut.", "The cut breaks 14.1 Bi–O (2.44 to 2.61 Å) bonds per nm², besides 7.0 Bi–O (2.78 Å) contacts, for the two new faces together.", "The values leave out spin–orbit coupling, which takes the crystal's gap from 5.03 to 3.91 eV, and can move both band edges.", "The remaining notes are on the crystal's structure and ground state.", "Learned potentials relaxed some other structures of this formula and put them higher, and DFT didn't calculate them, so one may still be lower.", "Without spin–orbit coupling, a wide gap in r²SCAN of an oxide of Bi is typically within about 10% of the measured edge of absorption."]}, "run_times": {"this_property": ["The learned potential PET-OMat, first guess at the structure, which DFT may not use (34 atoms): 15 s on 4 vCPUs (AMD EPYC).", "The learned potential PET-OMat, screening and relaxations of candidate slabs, 4 runs: from 2.2 min (at most 128 atoms, 1 face) to 21 min (at most 128 atoms, 13 faces) on 16 vCPUs (AMD EPYC), summing to 33 min.", "r²SCAN relaxation in a fixed cell, 6 runs (6 k-points, cell with vacuum): from 2.9 min (68 atoms, 13 steps) to 5.7 min (102 atoms, 10 steps) on 16 vCPUs (AMD EPYC), summing to 24 min.", "r²SCAN single point, 9 runs (cell with vacuum): from 17 s (68 atoms, 9 k-points) to 69 s (102 atoms, 9 k-points) on 16 vCPUs (AMD EPYC), summing to 5.2 min.", "r²SCAN single point, 3 runs (34 atoms): from 14 s (3×3×3 k-mesh) to 23 s (24 k-points) on 4 vCPUs (AMD EPYC), summing to 52 s.", "r²SCAN single point with band energies, 3 runs (102 atoms, cell with vacuum): from 1.8 min (9 k-points, bands at 16 k-points) to 2.5 min (6 k-points, bands at 17 k-points) on 16 vCPUs (AMD EPYC), summing to 6.5 min.", "r²SCAN single point with band energies (34 atoms, 15 k-points, bands at 1 k-point): 11 s on 4 vCPUs (AMD EPYC).", "HSE06 single point with band energies (34 atoms, 15 k-points, bands at 4 k-points): 2.2 min on 16 vCPUs (AMD EPYC).", "HSE06 single point, 3 runs (68 atoms, 4 k-points, cell with vacuum): 15 to 54 min each on 16 vCPUs (AMD EPYC), summing to 2.0 h.", "Together these used 51 vCPU-hours.", "These runs were for 3 cuts of its faces together."]}}